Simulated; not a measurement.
{"formula": "AgCrTe2", "space_group": "R3m", "property": "dielectric response", "method": {"name": "PBEsol+U (U = 2.8 eV on Cr) perturbation theory, at 0 K", "program": "dft", "known_error": "In our tests of PBEsol on magnetic insulators, nearly all with a U, the electronic permittivity was typically 17% above the measured one (17 crystals, whose mean errors ran from 5 to 40%), and the static one typically 15% off, mostly too high, and at worst by about 43% (19, many measured at room temperature)."}, "notes": ["The values leave out spin–orbit coupling.", "The remaining notes are on the crystal's structure and ground state.", "r²SCAN+rVV10 can choose the wrong magnetic order, or give one to a crystal that really has none."], "caution": "The crystal's structure or ground state is in some doubt; see the notes after the results.", "structure": {"cell": {"a": 4.055, "c": 21.771}, "sites": [["Ag", "3a", 0, 0, 0], ["Cr", "3a", 0, 0, 0.1455], ["Te", "3a", 0, 0, 0.4091], ["Te", "3a", 0, 0, 0.877]], "relaxed_in": "r²SCAN+rVV10", "starting_structure": "a calculated one from the Materials Project"}, "values": {"static_permittivity": null, "electronic_permittivity": null, "ionic_permittivity": null, "refractive_index": null, "principal_refractive_indices": null, "birefringence": null, "reflectance_below_the_gap": null, "electronic_polarisability_Å3_per_formula_unit": null, "static_permittivity_tensor": null, "electronic_permittivity_tensor": null, "born_charges_e": null, "infrared_active_frequencies_cm-1": null, "permittivity_that_each_adds": null, "other_optical_frequencies_cm-1": null, "highest_polar_longitudinal_frequency_cm-1": null}, "ground_state": {"method": "r²SCAN+rVV10", "program": "dft", "energy_above_hull_meV_per_atom": 39, "magnetic_order": "antiferromagnetic"}, "notes_on_the_results": {"notes": ["No permittivity is given. In r²SCAN+rVV10 the gap is under 0.3 eV, so the crystal was relaxed again in PBEsol+U, with a U of 2.8 eV on Cr. These results are for that crystal, and the structure that is given is the one from which it began. The new cell is 0.7% larger. In PBEsol+U the crystal has no gap, so it screens a steady field completely.", "The remaining notes are on the crystal's structure and ground state.", "Calculated moments can open a gap as narrow as this crystal's in one that is really a metal, as r²SCAN's do in TaSe₂, though a real gap may also be wider."]}, "run_times": {"this_property": ["r²SCAN+U+rVV10 single point, 14 runs (8 atoms, spin-polarised): from 8 s (25 k-points, light settings) to 34 s (200 k-points) on 4 vCPUs (AMD EPYC), summing to 4.0 min.", "r²SCAN+U+rVV10 search for the lowest filling of the orbitals, 2 runs (8 atoms, 16 k-points, spin-polarised, light settings): 11 s each on 4 vCPUs (AMD EPYC).", "r²SCAN+U+rVV10 relaxation (8 atoms, 98 k-points, spin-polarised, 5 steps): 13 s on 16 vCPUs (AMD EPYC).", "PBEsol+U single point, 13 runs (8 atoms, spin-polarised): from 6 s (25 k-points, light settings) to 28 s (432 k-points) on 4 vCPUs (AMD EPYC), summing to 2.7 min.", "PBEsol+U search for the lowest filling of the orbitals, 2 runs (8 atoms, 16 k-points, spin-polarised, light settings): 4 to 9 s each on 4 vCPUs (AMD EPYC).", "PBEsol+U relaxation (8 atoms, 200 k-points, spin-polarised, 6 steps): 12 s on 16 vCPUs (AMD EPYC).", "PBEsol+U single point with band energies (8 atoms, 432 k-points, bands at 111 k-points, spin-polarised): 19 s on 16 vCPUs (AMD EPYC).", "Together these used 41 vCPU-minutes."]}}